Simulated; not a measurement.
{"formula": "UCoSn", "space_group": "P-62m", "property": "magnetic ground state among collinear orders", "method": {"name": "r²SCAN", "program": "dft", "known_error": "On compounds of Ce, Yb and the actinides in our tests, it told rightly whether a magnet has a net moment or is an antiferromagnet in 29 of 41, and gave moments to 30 of 43 that have no magnetic order."}, "notes": ["The moments are spins alone, and a site's is that within a sphere whose radius is about 0.4 of its atom's shortest bond.", "A label such as Co1 counts that element's sites, in the structure's order.", "The values with spin–orbit coupling rest on a further run, with no atom moved and the spins started along c. All the others leave it out.", "The polarisation is averaged over about 0.1 eV.", "Moments that are too large can reverse the polarisation's sign, as they do in iron.", "A partly filled 5f shell has several states in r²SCAN, and a calculation can end in one that is up to 0.1 eV per atom above the lowest, with another gap and another ranking of the magnetic orders. In our tests, r²SCAN's volumes for metals with moments on uranium ran from 4% too small to 7% too large.", "The moments on uranium are the spins alone, without the orbital moment, which opposes the spin and is usually as large or larger. The real moments on uranium, and their order, may be quite different, and in many such metals they vanish.", "In our tests r²SCAN made most magnetic metals' net moments too large, a few by over half. A weak moment can be several times too large, and even a large one may not be real.", "DFT can miss strong correlation in the 5f bands of uranium, so the real states at the Fermi level may be quite different."], "caution": "Some of these results are doubtful; see the notes after them.", "values": {"magnetic_order": "ferrimagnetic", "kind_of_order_is_decided_in_this_method": true, "net_moment_μB_per_formula_unit": 2.14, "magnetisation_T": 0.42, "site_moments_μB": {"U": 2.22, "Co1": 0.54, "Co2": -1.14, "Sn": -0.04}, "spin_polarisation_at_fermi_level_percent": 60, "with_spin_orbit": {"sizes_of_spin_moments_μB": {"U": 2.07, "Co": {"from": 0.6, "to": 1.08}}, "net_spin_moment_μB_per_formula_unit": 2.04}, "without_it_on_the_same_k_points": {"sizes_of_spin_moments_μB": {"U": 2.23, "Co": {"from": 0.55, "to": 1.13}}, "net_spin_moment_μB_per_formula_unit": 2.16}, "list_of_orders": [{"order": "the ground state's order (spins opposed in all of the Co2–U pairs at 2.92 Å, none of the U–U pairs at 3.70 Å and none at 3.99 Å)", "energy_meV_per_magnetic_atom": 0}, {"order": "the ground state's order (spins opposed in all of the Co2–U pairs at 2.92 Å, none of the U–U pairs at 3.70 Å and none at 3.99 Å) with other moments on Co", "energy_meV_per_magnetic_atom": 28}, {"order": "spins opposed in 2/3 of the Co2–U pairs at 2.92 Å, 2/3 of the U–U pairs at 3.70 Å and none at 3.99 Å (0.7 μB on Co)", "energy_meV_per_magnetic_atom": 52}]}, "measured": ["The measured magnetic order of its U atoms is ferromagnetic (quoted by a paper on the web site osti.gov).", "A real order can be non-collinear, or repeat over a longer distance than any of the few arrangements that are calculated.", "Measured: saturation moment per atom 0.4033 μB."], "structure": {"cell": {"a": 7.156, "c": 3.988}, "sites": [["U", "3f", 0.4225, 0, 0], ["Co", "1a", 0, 0, 0], ["Co", "2d", "1/3", "2/3", 0.5], ["Sn", "3g", 0.7522, 0, 0.5]], "relaxed_in": "r²SCAN", "starting_structure": "a calculated one from the Materials Project"}, "ground_state": {"method": "r²SCAN", "program": "dft", "energy_above_hull_meV_per_atom": 0}, "notes_on_the_results": {"notes": ["By their coarse meshes of k-points, the list's energies can be several meV off.", "Learned potentials relaxed some other structures of this formula and put them higher, and DFT didn't calculate them, so one may still be lower.", "Spins are opposed in all of the Co2–U pairs at 2.92 Å and in none of the Co1–U pairs at 3.02 Å.", "This is the lowest state found from 18 collinear starts. The list's distances and energies, per U or Co atom, are from rougher runs with fewer k-points, on the structure relaxed from parallel spins. Some spins of a parallel start turned over by themselves, so there is no relaxed parallel state to compare with. The list leaves out further states, from +56 up."]}}